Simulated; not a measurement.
{"material": "MoSi₂ on ZnTe(001)", "family": "semiconductors under one contact", "design": {"semiconductor": "ZnTe", "face": "(001)", "contact": "MoSi2"}, "name": "MoSi₂ on ZnTe(001)", "semiconductor": "ZnTe", "semiconductor_face": "(001)", "contact": "MoSi2", "contact_structure": "MoSi₂ type", "contact_space_group": "I4/mmm", "spin": "none, so any magnetic order is left out", "terminating_element": null, "segregated_element": null, "method": "Periodic cells of alternating semiconductor and contact, each with two interfaces and its own orientation of the contact, which takes the strain. The learned potential PET-MAD chose each cell's endings and arrangement. Our DFT code then relaxed all but the semiconductor's middle in r²SCAN (PAW, 480 eV). A barrier joins r²SCAN's Fermi level to the bulk's HSE06 band edges through the electrostatic potential in that middle, with spin–orbit coupling in the valence edge. It and the interface energy are means of the cell's two interfaces. The interface energy is against the bulk semiconductor and the strained contact, whose strain energy is the learned potential's, at the chemical potentials given, which are in the middle of any range that is left free, and against the pure element for any added atoms. That with no reservoir has each cell at the potentials that favour it least, of those that the two crystals allow. A relaxation has settled once its forces are under 0.12 eV/Å and the next step promises under 0.03 eV, or once they are under 0.35 eV/Å and two steps have gained under 0.03 eV.", "check_against_measurements": {"summary": "The calculated electron barriers were compared with 84 published values, for cleanly laid metals and a few silicides on 16 semiconductors, and their difference between two semiconductors under one contact was 0.42 eV off (root mean square), or 0.38 eV without two partly finished cases. Diamond, SiC, GaN and ZnO were then set aside, as their barriers had been 0.6 to 1.2 eV off in separate checks of changing the contact, and on the other eleven it was 0.30 eV off, against 0.58 eV for predicting none, with barriers that were 0.16 eV too low on average, and nearly 0.4 eV on ZnS, ZnTe and CdTe. The difference between two contacts on one III–V crystal was worse than predicting none, and so was that between two nitrides or other such compounds on Si or Ge. On Ge, counting a later comparison, six of the seven contacts that were calculated under 0.35 eV measure 0.49 to 0.60. The ordered alloys, InAs, GaSb, AlSb, AlP, BP, BAs, BeTe, CdSe, the polar faces of CdS, compound contacts on any of these but Si and Ge, hole barriers, interface energies and the effect of changing the face are unchecked.", "properties": {"electron barrier": {"bar": "missed, with an error in a change of 0.42 eV, against a bar of 0.40 and 1.50 for predicting no change, once two partly finished cases are counted", "least_change_taken_as_resolved": "0.45 eV"}}, "failed": {"a barrier's change between two contacts on one III–V crystal": "an error in a change of 0.22 eV, against a bar of 0.40 and 0.17 for predicting no change", "a barrier's change between two nitrides or other such compounds on Si or Ge": "an error in a change of 0.36 eV, against a bar of 0.40 and 0.26 for predicting no change"}}, "notes": ["with one cell, the barrier is that of the arrangement found, and another search could give a different one", "every interface is clean and at 0 K; the search lets the outer 3 to 4 Å of each crystal mix, which for a reactive metal can take up most or all of the contact, as that may be only 11 Å thick", "the search is short and can miss the lowest arrangement, and the barriers have no image lowering or band bending", "the k-mesh is shifted to leave out the zone's centre, so states at a band's very edge aren't sampled; a negative barrier means that the Fermi level lies in the band, and its size is rough", "VASP supplied the band edges' small steps from the k-mesh to the true extrema, and the spin–orbit shift"], "caution": "Some of these results are doubtful; see the notes after them.", "electron_barrier_eV": 1.13, "hole_barrier_eV": 0.83, "hse06_band_gap_eV": 1.96, "interface_energy_J_per_m2": 2.36, "interface_energy_with_no_reservoir_J_per_m2": 2.6, "values_are": "means over the cells", "cells_without_a_result": 0, "barrier_standard_error_eV": 0.14, "barrier_standard_error_is": "from the 0.14 eV by which such a contact's cells usually scatter", "chemical_potentials_against_the_elements_eV": {"Zn": -0.57, "Te": -0.57, "Mo": -0.71, "Si": -0.35}, "cells": [{"contact_face": "(001)", "contact_strains_percent": [0.7, 0.7], "area_angstrom2": 93.5, "formula": "Mo36Si72Te40Zn35", "electron_barrier_eV": 1.13, "hole_barrier_eV": 0.83, "interface_energy_J_per_m2": 2.36, "k_mesh": [4, 4, 1], "largest_force_eV_per_angstrom": 0.047, "relaxation_settled": true, "thickest_mixed_layer_angstrom": 0.0, "contact_atoms": 108, "contact_atoms_over_3.6_angstrom_from_the_semiconductors": 86, "structure_from_the_learned_potential": {"lattice_angstrom": [[4.324, 8.647, 0.0], [-8.647, 4.324, 0.0], [3.708, -2.064, 40.161]], "species": ["Si", "Si", "Si", "Si", "Si", "Si", "Si", "Si", "Si", "Mo", "Mo", "Mo", "Mo", "Mo", "Mo", "Mo", "Mo", "Mo", "Si", "Si", "Si", "Si", "Si", "Si", "Si", "Si", "Si", "Te", "Te", "Te", "Te", "Te", "Zn", "Zn", "Zn", "Zn", "Zn", "Te", "Te", "Te", "Te", "Te", "Zn", "Zn", "Zn", "Zn", "Zn", "Te", "Te", "Te", "Te", "Te", "Zn", "Zn", "Zn", "Zn", "Zn", "Te", "Te", "Te", "Te", "Te", "Zn", "Zn", "Zn", "Zn", "Zn", "Te", "Te", "Te", "Te", "Te", "Zn", "Zn", "Zn", "Zn", "Zn", "Te", "Te", "Te", "Te", "Te", "Zn", "Zn", "Zn", "Zn", "Zn", "Te", "Te", "Te", "Te", "Te", "Zn", "Zn", "Zn", "Zn", "Zn", "Te", "Te", "Te", "Te", "Te", "Si", "Si", "Si", "Si", "Si", "Si", "Si", "Si", "Si", "Mo", "Mo", "Mo", "Mo", "Mo", "Mo", "Mo", "Mo", "Mo", "Si", "Si", "Si", "Si", "Si", "Si", "Si", "Si", "Si", "Si", "Si", "Si", "Si", "Si", "Si", "Si", "Si", "Si", "Mo", "Mo", "Mo", "Mo", "Mo", "Mo", "Mo", "Mo", "Mo", "Si", "Si", "Si", "Si", "Si", "Si", "Si", "Si", "Si", "Si", "Si", "Si", "Si", "Si", "Si", "Si", "Si", "Si", "Mo", "Mo", "Mo", "Mo", "Mo", "Mo", "Mo", "Mo", "Mo", "Si", "Si", "Si", "Si", "Si", "Si", "Si", "Si", "Si"], "cartesian_positions_angstrom": [[-4.319, 12.852, -14.814], [-4.311, 5.637, -14.811], [-5.77, 9.956, -14.816], [-1.453, 4.196, -14.816], [-2.859, 8.536, -14.818], [-7.193, 7.102, -14.815], [-0.0, 7.099, -14.809], [1.457, 9.973, -14.799], [-1.446, 11.407, -14.794], [-2.155, 6.368, -13.594], [0.691, 4.939, -13.56], [-5.008, 7.798, -13.548], [2.154, 7.783, -13.523], [-0.695, 9.258, -13.517], [-3.623, 3.471, -13.516], [-6.475, 4.954, -13.518], [-3.623, 10.686, -13.506], [-0.69, 2.049, -13.499], [-4.321, 12.848, -12.356], [-4.252, 5.659, -12.336], [-0.055, 7.068, -12.321], [-7.16, 7.181, -12.295], [-5.814, 9.891, -12.296], [-2.823, 8.482, -12.271], [-1.489, 4.192, -12.26], [1.505, 9.975, -12.266], [-1.505, 11.416, -12.267], [-6.406, 4.397, -10.092], [2.075, 8.61, -10.014], [-6.474, 8.588, -9.966], [-2.058, 4.727, -9.79], [-2.27, 9.02, -9.801], [-8.626, 4.323, -8.522], [-4.306, 4.237, -8.466], [-0.038, 8.594, -8.439], [0.051, 4.362, -8.344], [-4.356, 8.564, -8.34], [-0.003, 10.775, -6.892], [-4.327, 6.406, -6.87], [-4.354, 10.828, -6.904], [0.024, 2.141, -6.91], [0.016, 6.512, -6.835], [2.162, 6.486, -5.35], [-2.162, 2.162, -5.35], [-2.162, 6.486, -5.35], [-2.162, 10.809, -5.35], [-6.486, 6.486, -5.35], [2.162, 8.647, -3.822], [-2.162, 4.324, -3.822], [-2.162, 8.647, -3.822], [-6.486, 4.324, -3.822], [-6.486, 8.647, -3.822], [-4.324, 8.647, -2.293], [0.0, 0.0, -2.293], [0.0, 4.324, -2.293], [0.0, 8.647, -2.293], [-4.324, 4.324, -2.293], [-4.324, 10.809, -0.764], [0.0, 2.162, -0.764], [0.0, 6.486, -0.764], [0.0, 10.809, -0.764], [-4.324, 6.486, -0.764], [-2.162, 6.486, 0.764], [-2.162, 10.809, 0.764], [-6.486, 6.486, 0.764], [2.162, 6.486, 0.764], [-2.162, 2.162, 0.764], [-2.162, 8.647, 2.293], [-6.486, 4.324, 2.293], [-6.486, 8.647, 2.293], [2.162, 8.647, 2.293], [-2.162, 4.324, 2.293], [0.0, 4.324, 3.822], [0.0, 8.647, 3.822], [-4.324, 4.324, 3.822], [-4.324, 8.647, 3.822], [-8.647, 4.324, 3.822], [0.0, 6.486, 5.35], [0.0, 10.809, 5.35], [-4.324, 6.486, 5.35], [-4.324, 10.809, 5.35], [0.0, 2.162, 5.35], [-6.484, 6.476, 6.861], [2.148, 6.507, 6.846], [-2.167, 2.14, 6.898], [-2.157, 6.498, 6.896], [-2.151, 10.801, 6.869], [2.136, 4.344, 8.334], [-6.406, 4.315, 8.386], [-2.125, 4.317, 8.419], [2.137, 8.602, 8.441], [-2.137, 8.677, 8.448], [-4.239, 12.933, 9.859], [-4.375, 8.698, 9.859], [0.069, 4.268, 9.956], [-4.24, 4.354, 9.986], [-0.004, 8.663, 10.078], [-4.749, 6.592, 11.306], [-0.377, 2.044, 11.323], [-4.265, 10.812, 11.484], [0.028, 6.376, 11.54], [-4.401, 2.257, 11.61], [-4.199, 7.133, 13.774], [0.159, 1.476, 13.788], [-2.776, 2.793, 13.783], [-1.338, 5.8, 13.786], [3.079, 7.128, 13.81], [-2.868, 10.11, 13.814], [1.573, 4.238, 13.838], [-5.665, 4.363, 13.855], [0.115, 8.624, 13.878], [2.279, 9.322, 15.02], [-2.057, 7.928, 15.02], [-3.481, 4.997, 15.032], [-0.62, 3.602, 15.034], [0.855, 6.45, 15.036], [-0.637, 10.793, 15.037], [-3.483, 12.26, 15.067], [-4.946, 9.31, 15.074], [-6.374, 6.464, 15.109], [-2.767, 2.851, 16.31], [-1.334, 5.752, 16.315], [1.543, 4.294, 16.327], [-4.203, 7.166, 16.332], [0.103, 1.436, 16.334], [-5.645, 4.307, 16.332], [3.007, 7.172, 16.33], [-2.785, 10.074, 16.33], [0.113, 8.622, 16.332], [-0.614, 3.586, 17.608], [-6.374, 6.464, 17.63], [-3.489, 5.017, 17.61], [2.274, 9.344, 17.605], [-3.492, 12.236, 17.62], [-0.614, 10.79, 17.6], [0.837, 6.459, 17.602], [-4.936, 9.339, 17.622], [-2.054, 7.908, 17.607], [-2.774, 2.857, 18.897], [0.105, 1.42, 18.909], [-5.652, 4.298, 18.906], [0.11, 8.625, 18.893], [2.993, 7.184, 18.904], [-2.771, 10.066, 18.903], [-1.33, 5.744, 18.897], [1.548, 4.302, 18.905], [-4.209, 7.18, 18.909], [-0.613, 3.582, 20.177], [-6.376, 6.464, 20.182], [-3.491, 5.022, 20.178], [2.271, 9.348, 20.177], [-3.493, 12.23, 20.181], [-0.609, 10.788, 20.176], [0.83, 6.466, 20.175], [-4.934, 9.348, 20.18], [-2.05, 7.906, 20.176], [-2.774, 2.861, 21.502], [0.108, 1.42, 21.501], [-5.654, 4.302, 21.502], [0.11, 8.629, 21.501], [2.993, 7.188, 21.5], [-2.771, 10.069, 21.502], [-1.33, 5.745, 21.496], [1.55, 4.304, 21.496], [-4.213, 7.186, 21.497], [-0.611, 10.787, 22.784], [2.267, 9.348, 22.781], [-3.492, 12.228, 22.781], [-2.052, 7.906, 22.773], [0.832, 6.469, 22.768], [-4.934, 9.35, 22.771], [-3.493, 5.022, 22.775], [-0.614, 3.579, 22.772], [-6.38, 6.459, 22.769], [-2.77, 2.867, 24.077], [0.103, 1.417, 24.068], [-5.653, 4.305, 24.071], [0.107, 8.625, 24.072], [2.997, 7.19, 24.069], [-2.776, 10.063, 24.073], [-1.324, 5.743, 24.057], [1.551, 4.303, 24.048], [-4.222, 7.188, 24.054]]}, "structure_relaxed_in_r2scan": {"lattice_angstrom": [[4.324, 8.647, 0.0], [-8.647, 4.324, 0.0], [3.709, -2.065, 40.17]], "species": ["Si", "Si", "Si", "Si", "Si", "Si", "Si", "Si", "Si", "Mo", "Mo", "Mo", "Mo", "Mo", "Mo", "Mo", "Mo", "Mo", "Si", "Si", "Si", "Si", "Si", "Si", "Si", "Si", "Si", "Te", "Te", "Te", "Te", "Te", "Zn", "Zn", "Zn", "Zn", "Zn", "Te", "Te", "Te", "Te", "Te", "Zn", "Zn", "Zn", "Zn", "Zn", "Te", "Te", "Te", "Te", "Te", "Zn", "Zn", "Zn", "Zn", "Zn", "Te", "Te", "Te", "Te", "Te", "Zn", "Zn", "Zn", "Zn", "Zn", "Te", "Te", "Te", "Te", "Te", "Zn", "Zn", "Zn", "Zn", "Zn", "Te", "Te", "Te", "Te", "Te", "Zn", "Zn", "Zn", "Zn", "Zn", "Te", "Te", "Te", "Te", "Te", "Zn", "Zn", "Zn", "Zn", "Zn", "Te", "Te", "Te", "Te", "Te", "Si", "Si", "Si", "Si", "Si", "Si", "Si", "Si", "Si", "Mo", "Mo", "Mo", "Mo", "Mo", "Mo", "Mo", "Mo", "Mo", "Si", "Si", "Si", "Si", "Si", "Si", "Si", "Si", "Si", "Si", "Si", "Si", "Si", "Si", "Si", "Si", "Si", "Si", "Mo", "Mo", "Mo", "Mo", "Mo", "Mo", "Mo", "Mo", "Mo", "Si", "Si", "Si", "Si", "Si", "Si", "Si", "Si", "Si", "Si", "Si", "Si", "Si", "Si", "Si", "Si", "Si", "Si", "Mo", "Mo", "Mo", "Mo", "Mo", "Mo", "Mo", "Mo", "Mo", "Si", "Si", "Si", "Si", "Si", "Si", "Si", "Si", "Si"], "cartesian_positions_angstrom": [[-4.319, 12.857, -14.767], [-4.318, 5.624, -14.797], [-5.777, 9.954, -14.783], [-1.453, 4.204, -14.788], [-2.86, 8.532, -14.79], [-7.188, 7.104, -14.774], [0.003, 7.111, -14.797], [1.467, 9.959, -14.773], [-1.458, 11.422, -14.775], [-2.156, 6.362, -13.566], [0.699, 4.958, -13.513], [-5.005, 7.776, -13.505], [2.159, 7.816, -13.501], [-0.721, 9.269, -13.486], [-3.6, 3.457, -13.48], [-6.474, 4.926, -13.493], [-3.641, 10.676, -13.478], [-0.678, 2.066, -13.46], [-4.32, 12.844, -12.286], [-4.259, 5.633, -12.33], [-0.05, 7.095, -12.335], [-7.16, 7.217, -12.231], [-5.788, 9.853, -12.247], [-2.838, 8.546, -12.229], [-1.5, 4.161, -12.226], [1.54, 9.99, -12.238], [-1.534, 11.403, -12.249], [-6.395, 4.451, -10.157], [2.084, 8.568, -10.04], [-6.472, 8.621, -9.904], [-2.049, 4.8, -9.796], [-2.296, 9.023, -9.764], [-8.614, 4.32, -8.543], [-4.283, 4.221, -8.51], [-0.046, 8.576, -8.467], [0.042, 4.356, -8.332], [-4.366, 8.551, -8.297], [-0.001, 10.765, -6.913], [-4.329, 6.376, -6.865], [-4.35, 10.834, -6.899], [0.02, 2.129, -6.918], [0.012, 6.51, -6.83], [2.162, 6.486, -5.35], [-2.162, 2.162, -5.35], [-2.162, 6.486, -5.35], [-2.162, 10.809, -5.35], [-6.486, 6.486, -5.35], [2.162, 8.647, -3.822], [-2.162, 4.324, -3.822], [-2.162, 8.647, -3.822], [-6.486, 4.324, -3.822], [-6.486, 8.647, -3.822], [-4.324, 8.647, -2.293], [0.0, 0.0, -2.293], [0.0, 4.324, -2.293], [0.0, 8.647, -2.293], [-4.324, 4.324, -2.293], [-4.324, 10.809, -0.764], [0.0, 2.162, -0.764], [0.0, 6.486, -0.764], [0.0, 10.809, -0.764], [-4.324, 6.486, -0.764], [-2.162, 6.486, 0.764], [-2.162, 10.809, 0.764], [-6.486, 6.486, 0.764], [2.162, 6.486, 0.764], [-2.162, 2.162, 0.764], [-2.162, 8.647, 2.293], [-6.486, 4.324, 2.293], [-6.486, 8.647, 2.293], [2.162, 8.647, 2.293], [-2.162, 4.324, 2.293], [0.0, 4.324, 3.822], [0.0, 8.647, 3.822], [-4.324, 4.324, 3.822], [-4.324, 8.647, 3.822], [-8.647, 4.324, 3.822], [0.0, 6.486, 5.35], [0.0, 10.809, 5.35], [-4.324, 6.486, 5.35], [-4.324, 10.809, 5.35], [0.0, 2.162, 5.35], [-6.484, 6.466, 6.864], [2.145, 6.51, 6.851], [-2.168, 2.147, 6.907], [-2.159, 6.482, 6.908], [-2.151, 10.791, 6.876], [2.138, 4.338, 8.33], [-6.376, 4.307, 8.386], [-2.115, 4.315, 8.454], [2.134, 8.611, 8.438], [-2.129, 8.662, 8.458], [-4.22, 12.919, 9.823], [-4.371, 8.684, 9.847], [0.092, 4.262, 9.987], [-4.227, 4.363, 10.036], [0.002, 8.669, 10.085], [-4.817, 6.594, 11.312], [-0.383, 2.018, 11.283], [-4.3, 10.812, 11.422], [0.085, 6.391, 11.567], [-4.464, 2.25, 11.682], [-4.171, 7.126, 13.741], [0.094, 1.462, 13.745], [-2.762, 2.767, 13.764], [-1.352, 5.839, 13.754], [3.111, 7.16, 13.762], [-2.903, 10.109, 13.747], [1.546, 4.246, 13.85], [-5.641, 4.362, 13.846], [0.121, 8.624, 13.804], [2.288, 9.307, 14.992], [-2.075, 7.946, 14.976], [-3.466, 5.024, 14.996], [-0.63, 3.578, 15.001], [0.823, 6.457, 15.015], [-0.61, 10.796, 15.008], [-3.46, 12.263, 15.022], [-4.968, 9.322, 15.029], [-6.37, 6.465, 15.083], [-2.783, 2.841, 16.29], [-1.32, 5.766, 16.289], [1.529, 4.3, 16.313], [-4.212, 7.17, 16.304], [0.108, 1.438, 16.305], [-5.631, 4.303, 16.314], [3.009, 7.169, 16.298], [-2.789, 10.081, 16.29], [0.107, 8.626, 16.283], [-0.62, 3.582, 17.599], [-6.375, 6.463, 17.612], [-3.482, 5.024, 17.601], [2.276, 9.343, 17.6], [-3.49, 12.233, 17.606], [-0.612, 10.785, 17.587], [0.831, 6.468, 17.588], [-4.936, 9.344, 17.605], [-2.057, 7.909, 17.597], [-2.772, 2.86, 18.887], [0.106, 1.418, 18.898], [-5.651, 4.299, 18.894], [0.109, 8.627, 18.88], [2.991, 7.186, 18.89], [-2.769, 10.067, 18.89], [-1.332, 5.745, 18.886], [1.549, 4.304, 18.891], [-4.207, 7.184, 18.898], [-0.61, 3.582, 20.169], [-6.375, 6.464, 20.171], [-3.492, 5.022, 20.171], [2.27, 9.347, 20.169], [-3.491, 12.228, 20.17], [-0.61, 10.787, 20.168], [0.831, 6.466, 20.166], [-4.935, 9.347, 20.169], [-2.05, 7.905, 20.169], [-2.773, 2.86, 21.52], [0.109, 1.42, 21.517], [-5.654, 4.3, 21.519], [0.111, 8.628, 21.516], [2.994, 7.184, 21.516], [-2.771, 10.068, 21.519], [-1.33, 5.741, 21.516], [1.551, 4.303, 21.516], [-4.213, 7.186, 21.518], [-0.61, 10.788, 22.805], [2.27, 9.346, 22.801], [-3.491, 12.228, 22.801], [-2.049, 7.908, 22.795], [0.831, 6.469, 22.786], [-4.932, 9.35, 22.795], [-3.492, 5.02, 22.799], [-0.613, 3.579, 22.794], [-6.375, 6.459, 22.789], [-2.774, 2.863, 24.1], [0.111, 1.408, 24.086], [-5.651, 4.308, 24.089], [0.107, 8.622, 24.086], [2.993, 7.195, 24.087], [-2.769, 10.067, 24.098], [-1.328, 5.74, 24.081], [1.551, 4.302, 24.075], [-4.215, 7.187, 24.081]]}}], "notes_on_the_results": {"notes": ["in cell 1 the two interfaces together are rich in the semiconductor's anions, as the search could choose among a face's endings and add atoms; a real contact with fewer to draw on could have another barrier", "the search could add or remove atoms at the chemical potentials given, as if from a reservoir, and the interface energy includes what that gained; had the two crystals been their only source, with pure elements left over, the same cells would give 2.60 J/m², or less if those elements reacted in turn", "the calculated gap is 0.2 to 0.4 eV narrower than the measured one"]}, "run_times": ["structure search with the learned potential PET-MAD, 5 runs (68 to 196 atoms): 247 to 1,294 s each on 16 vCPUs (AMD EPYC, Intel Xeon).", "r²SCAN relaxation in our DFT code (183 atoms): 426 s on 16 vCPUs (Intel Xeon).", "r²SCAN single point in our DFT code (183 atoms): 445 s on 60 vCPUs (AMD EPYC)."]}